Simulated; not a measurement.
{"formula": "CuTi(PO4)2", "space_group": "P2_1/m", "property": "altermagnetism and spin splitting", "method": {"name": "r²SCAN+U (U = 3 eV on Cu and 1.4 eV on Ti)", "program": "dft", "known_error": "Its classing of a given order agreed with a second analysis for all 137 antiferromagnets in our tests, so it is as sure as the calculated order and structure."}, "notes": ["The remaining notes are on the crystal's structure and ground state.", "In our tests on ten oxides and oxychlorides of divalent Cu, the gap in r²SCAN with a U missed measured ones by 0.4 eV on average, and was from 1.0 too narrow to 0.4 too wide.", "r²SCAN+U can choose the wrong magnetic order, or give one to a crystal that really has none."], "caution": "The crystal's structure or ground state is in some doubt; see the notes after the results.", "values": {"is_altermagnet": false, "largest_spin_moment_within_a_sphere_μB": 0.75}, "structure": {"cell": {"a": 4.872, "b": 5.898, "c": 9.751, "beta": 90.94}, "sites": [["Cu", "2e", 0.0896, 0.25, 0.2154], ["Ti", "2e", 0.4521, 0.25, 0.7233], ["P", "2e", 0.5817, 0.25, 0.4024], ["P", "2e", 0.8863, 0.25, 0.9056], ["O", "2e", 0.1867, 0.25, 0.8644], ["O", "2e", 0.2726, 0.25, 0.3852], ["O", "2e", 0.6515, 0.25, 0.5573], ["O", "2e", 0.8568, 0.25, 0.0582], ["O", "4f", 0.2749, 0.5534, 0.1672], ["O", "4f", 0.2844, 0.5398, 0.6659]], "relaxed_in": "r²SCAN+U (U = 3 eV on Cu and 1.4 eV on Ti)", "starting_structure": "a calculated one from the Materials Project"}, "ground_state": {"method": "r²SCAN+U", "program": "dft", "energy_above_hull_meV_per_atom": 24, "magnetic_order": "antiferromagnetic"}, "notes_on_the_results": {"notes": ["In the calculated order, spins are opposed in all of the Cu–Cu pairs at 4.87 Å and in half at 5.19 Å. The real crystal's pattern can be another.", "It isn't an altermagnet, since a translation takes one spin's atoms to the other's, which makes the two spins' bands the same at every k-point. None of the orders that were searched is one.", "The remaining notes are on the crystal's structure and ground state.", "Learned potentials relaxed some other structures of this formula and put them higher, and DFT didn't calculate them, so one may still be lower."]}}